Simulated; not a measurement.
{"title": "Selective deposition: Ru(tmm)(CO)₃ [tricarbonyl(trimethylenemethane)ruthenium] on a layer of the inhibitor SiMe₂(nOct)(NMe₂) [(dimethylamino)dimethyl(octyl)silane] on bare Ru(0001)", "layer": {"molecules_in_the_full_cell": 3, "molecules_per_nm2": 1.9, "note": "The layer is taken as given here, whether or not it would form and last at a process's temperature."}, "notation": "A star marks what is bound to the surface, and an inhibitor's group is written as its formula in square brackets.", "series": [{"series": "Selective deposition: Ru(tmm)(CO)₃ [tricarbonyl(trimethylenemethane)ruthenium] on a layer of SiMe₂(nOct)(NMe₂) [(dimethylamino)dimethyl(octyl)silane] on each surface", "what_changes": "the surface"}, {"series": "Selective deposition: each precursor on a layer of SiMe₂(nOct)(NMe₂) [(dimethylamino)dimethyl(octyl)silane] on bare Ru(0001)", "what_changes": "the precursor"}, {"series": "Selective deposition: Ru(tmm)(CO)₃ [tricarbonyl(trimethylenemethane)ruthenium] on a layer of each inhibitor on bare Ru(0001)", "what_changes": "the inhibitor"}], "method": {"slab": "The slab was cut from the bulk crystal, with 4 atomic layers. The lowest 2 are held at the bulk's places. Its pattern was then repeated in a wider cell. Learned potentials proposed the layer's packing. For this record DFT relaxed all but the 50 held atoms of the slab's 226 (Ru₁₀₀Si₃C₃₆H₈₄N₃), in a periodic cell of 13.49 by 13.49 Å at 120° (1.57 nm²) that is 30 Å high. Those atoms and that height are the full layer's.", "dft": "Plane-wave PAW DFT, with a cutoff of 540 eV (around which the plane waves fade out), a 2×2 mesh of k-points shifted from Γ by 0.5 and 0.5 of a step, Gaussian smearing of 0.2 eV and a dipole correction. Each gas is one molecule in a box, at the same cutoff. Structures were converged on r²SCAN+rVV10's own forces, to 0.05 eV/Å, or at worst 0.1, unless a doubt says otherwise, by our optimiser, in which a learned potential only chooses the next point. Each energy is then a single point with a search for lower electronic states, magnetic ones included. The values in optB88-vdW and rev-vdW-DF2 are such single points on r²SCAN+rVV10's structures, and not those methods' own minima or saddles.", "search": "The structures were proposed by the potential PET-MAD (PET-MAD-S 1.6, learned from r²SCAN without spin), with D3(BJ) added. For binding, the whole precursor was dropped on the layer from up to 26 starts, and the lowest were briefly annealed with the layer. A reaction's own start counts as bound too, unless the potential's way in to it has a hump that would hinder it. A lower start behind such a hump is noted, or listed as a reaction if it binds by over 1.8 eV. Each search's energies count from the lowest, in DFT, of a few forms of the layer alone, among them any lower one that it had itself made. These reactions were searched, unless a note says otherwise: up to three sorts with the face itself, at the roomiest places that the layer leaves, and the likeliest of a few sorts of attack on the inhibitor. For each, the precursor was lowered into the layer from up to 26 starts, held with its bonds half made, and annealed. The lowest structures were climbed to saddles, or scanned along those bonds. Where the top was low, the precursor was also drawn back out by stages, to look for a higher point on its way in. DFT then converged the best path's top and its products, but didn't follow the path between them. A saddle has a negative curvature in DFT along the reacting bonds, and may have soft unstable motions besides. Where none was reached, the top is a structure that springs held, without the springs' energy, which can lie above or below the true saddle. Where the way in has a top too, the values are for the one whose free energy at 500 K is estimated to be higher, and each rate takes whichever is higher by its own method and temperature. A second learned potential also annealed some of the best structures, and its structure is used where DFT found that clearly lower. A lower pose or path, or another reaction altogether, may exist.", "states": "All of these are r²SCAN+rVV10's, unless a key names another method. An atom's number is its place in the cell, and a bonded neighbour is any atom within about 1.3 times the sum of the covalent radii, which at a saddle can be a mere contact. Energies count from the surface before the step, with any arriving gas far away. The dipole is the whole cell's, and is positive where its positive end is on top. The room above a site is the mean distance to the inhibitors' nearest heavy atom from points 1.5, 3 and 4.5 Å above it, each counted up to 6 Å. Positions are those of the precursor and the atoms that hold it, with the vacuum along +z.", "rates": "Rates are by transition-state theory, from each named method's energies on r²SCAN+rVV10's structures, with a value for each temperature. The spread is the range of the methods' logarithms. rev-vdW-DF2 and optB88-vdW are close kin, so their agreement shows little. Gases are ideal, with their translation, rigid rotation, symmetry number and spin. Estimated vibrations come from a rule of ours, which turns a gas's rigid motions into soft vibrations and is fitted to calculated ones, so their prefactors are only typical ones. On 919 calculated states, most of them outside that fit, it misses the free energy's thermal part by 12% on average (about 13-fold in a rate at 280 °C), and by far more with bulky ligands, so it's shifted to match a like calculated state where there is one. For a bulky precursor that is bonded or reacting on an insulator's layer, that shift instead comes from fits of ours to how tightly its structure is held, made on about 4,000 calculated states. With each face left out in turn, they miss those states' thermal part by 5% on average (about threefold in a rate at 250 °C). They're less sure in the most crowded states, and at a top that is no saddle. On a conductor's layer the same fits are used, and are less sure, since they were made on insulators. They're corrected there by half of their mean miss on the clean face, for that precursor or else for others. Every site is taken to cover 0.2 nm², to match the calculated one, to ignore its neighbours and to trap each molecule that strikes it while it's empty. Desorption follows from that by detailed balance. “At once” marks a constant over kT/h, about 10¹³ s⁻¹, where this theory fails and no spread is given. A reaction's rate is how fast an unreacted site is converted for good, if that were its only reaction. A product can fall back until its by-product leaves, or until a further step uses it up, which is assumed to take a second. Only the time that a site spends unreacted is counted, unless a reaction's note says otherwise, so a rate can exceed that step's. An H atom that splits off an arriving molecule on a metal is assumed not to return. The rate includes the wait for a molecule, so it can't exceed the collisions, and methods that all reach that limit may still differ on the barrier. Tunnelling, other conformers and a weakly bound molecule's free gliding are left out, so the spread isn't the whole error. These are single steps on an ideal face, and not rates of growth. An unbonded top on the way in has a loose molecule's estimate, plus 0.14 eV at 500 K, which is the mean excess of six such tops' own vibrations on oxides."}, "known_errors": ["This method's transition states missed our check against measurements: r²SCAN+rVV10 put 18 of 19, mostly of small molecules on silicon and metals, lower against the gas than experiments do, and was off by 0.38 eV on average (76% of their mean size, or 3.7 decades in a rate at 250 °C), and rev-vdW-DF2 by 0.30 eV (59%). A second check judged r²SCAN+rVV10's mean errors by pass marks that we fixed beforehand. Its measurements are mostly of small molecules, and its desorptions mostly of weakly bound ones, near 200 K. The 55 free-energy barriers to desorption from metals were 22% off, mostly too high, which passes, but is no better than guessing one value for all (rev-vdW-DF2 was 30% off, mostly too low, and misses). Without Au and Ag r²SCAN+rVV10's error is 32%, which would miss. The 31 on bare oxides and graphite were 18% off, which passes (rev-vdW-DF2 was 29% off, and misses). The 20 prefactors of desorption were 1.5 decades off, mostly too high, which only just passes, but is no better than guessing one value for all. The 16 free-energy barriers to a first reaction on metals were 26% off, mostly too low, which misses (rev-vdW-DF2 was 26% off, mostly too low, and misses). The 14 free-energy barriers to a layer's decomposition on metals were 51% off, mostly too high, which misses, and is no better than guessing one value for all (rev-vdW-DF2 was 50% off, and misses). The worst was four times too high, in a perfect layer that left its fragments no free site, and 3 more layers gave no value. The 10 chances that a precursor reacts at a collision were 4.2 decades off, too high in 8, which misses, and is no better than guessing one value for all (rev-vdW-DF2 was 4.0 decades off, too high in 8, and misses). About half of those references are our estimates from the dose that saturates a face, whereas the calculation is for its best site. The 12 chances that H₂ or CH₄ reacts at a collision with a metal were 1.6 decades off, too high in 12, which passes (rev-vdW-DF2 was 1.0 decades off, too high in 10, and passes). The 43 full layers' densities were 27% off, which misses. On metals the outcome was right for 42 of 43 molecules that react on heating, and 18 of 27 that leave whole, which misses. Another 5 of its slowest cases hadn't ended. No rate was checked for a precursor of Mo, Ru or Hf, on a native oxide, or for any precursor on a layer.", "The layer is one packing in a small periodic cell, on an ideal slab, and a missing molecule repeats in every cell. A real layer has a range of gaps, and boundaries and dirt, and can spread aside to make room. A co-reactant can also change it, as by hydrolysing a silane's remaining ligands. So these numbers don't say whether a real film grows. No barrier in a layer has been checked against a measurement.", "Forty cases on layers were searched again, from another seed and with twice the effort. In r²SCAN+rVV10, 76 bound states moved by 0.06 eV on average (5% of the binding), and three were lower by 0.2 to 0.9 eV. 126 reactions' tops moved by 0.15 eV (13% of their mean distance from the gas's level): 12 were lower by 0.2 to 1.3 eV, and 14 higher by 0.2 to 1.0. So the fastest rate at 250 °C moved over a hundredfold on 17 of 75 faces. Both searches share their potentials and their rules for sites, and can miss the same path.", "Outside the rates, energies are electronic ones, extrapolated to no smearing, with no zero-point, thermal or entropy terms and no spin–orbit coupling. They hold for this slab and coverage, and the slab's size wasn't varied for this case.", "These are calculated steps on ideal slabs, and no forecast of whether or where a film grows, even where the methods agree. A rule that we built on such steps called 22 of 50 published cases of selective deposition rightly (44%), where always saying “no selectivity” gets 25."], "doubts": ["Some of these results are doubtful; see the notes after them."], "on_the_full_layer": {"the_layer_alone": {"room_above_the_roomiest_site_Å": 3.2, "work_function_eV": 3.15, "dipole_e_Å": 1.75}, "binding": {"value": {"quantity": "adsorption energy of the whole precursor, which is negative where it binds", "eV": {"r²SCAN+rVV10": -1.01, "optB88-vdW": -1.17, "rev-vdW-DF2": -0.83}, "agreement": "The slab's 3 methods with dispersion agree on the sign, and span 0.34 eV, or 34% of r²SCAN+rVV10's value."}, "held_by": "no bond or hydrogen bond, going by distances", "shortest_distances_Å": {"its O to an inhibitor's H": 2.47}, "height_of_its_Ru_above_the_undisturbed_layer's_highest_heavy_atom_Å": -5.1, "bader_charge_of_the_bound_molecule_e": -0.1, "notes_on_the_results": {"doubts": ["The whole precursor binds more strongly once it has entered between the inhibitors, which is listed as a reaction."]}}, "reactions": [{"sort": "scission of its Ru–CO bond", "equation": "Ru(tmm)(CO)₃ → Ru(tmm)(CO)₂* + CO*"}, {"sort": "scission of one of its C–H bonds", "equation": "Ru(tmm)(CO)₃ → C₇H₅O₃Ru* + H*, by C–H scission"}, {"sort": "the whole precursor's entry between the inhibitors, to bind there", "equation": "Ru(tmm)(CO)₃ → Ru(tmm)(CO)₃*, between the inhibitors"}], "not_searched": ["No attack on the inhibitor was searched, since none of the usual sorts suits it and this precursor."], "rates": {"celsius": [150, 250, 350], "gas_pressure_Pa": 10, "log10_collisions_with_a_site_per_second": [4.2, 4.2, 4.1], "the_whole_molecule": {"vibrations": "estimated", "entropy_of_adsorption_J_per_mol_K_at_250_C_and_1_bar": -184, "desorption": {"log10_prefactor_per_second_at_250_C": 17.6, "arrhenius_activation_energy_eV_at_250_C": {"r²SCAN+rVV10": 0.9, "rev-vdW-DF2": 0.72, "optB88-vdW": 1.06}, "log10_rate_constant_per_second": {"r²SCAN+rVV10": [6.9, 8.9, 10.3], "rev-vdW-DF2": [9.0, 10.6, 11.7], "optB88-vdW": [4.9, 7.3, 9.0], "spread": [4.1, 3.3, 2.7]}}, "log10_share_of_sites_taken_if_it_did_not_react": {"r²SCAN+rVV10": [-2.6, -4.8, -6.2], "rev-vdW-DF2": [-4.8, -6.5, -7.6], "optB88-vdW": [-0.8, -3.2, -4.8], "spread": [4.0, 3.3, 2.8]}}, "reactions": [{"equation": "Ru(tmm)(CO)₃ → Ru(tmm)(CO)₂* + CO*"}, {"equation": "Ru(tmm)(CO)₃ → C₇H₅O₃Ru* + H*, by C–H scission"}, {"equation": "Ru(tmm)(CO)₃ → Ru(tmm)(CO)₃*, between the inhibitors"}]}}, "on_the_layer_with_one_molecule_missing": {"the_layer_alone": {"room_above_the_roomiest_site_Å": 3.4, "work_function_eV": 3.56, "dipole_e_Å": 1.4}, "binding": {"value": {"quantity": "adsorption energy of the whole precursor, which is negative where it binds", "eV": {"r²SCAN+rVV10": -0.5, "optB88-vdW": -0.57, "rev-vdW-DF2": -0.35}, "agreement": "The slab's 3 methods with dispersion agree on the sign, and span 0.22 eV, or 44% of r²SCAN+rVV10's value."}, "held_by": "no bond or hydrogen bond, going by distances", "shortest_distances_Å": {"its C to an inhibitor's H": 2.7}, "height_of_its_Ru_above_the_undisturbed_layer's_highest_heavy_atom_Å": 1.6, "bader_charge_of_the_bound_molecule_e": -0.02, "notes_on_the_results": {"doubts": ["The whole precursor binds more strongly once it has entered between the inhibitors, which is listed as a reaction.", "The search met a form of the layer that lies 0.23 eV below the one that it was given, and its energies count from that."]}}, "reactions": [{"sort": "scission of its Ru–CO bond", "equation": "Ru(tmm)(CO)₃ → Ru(tmm)(CO)₂* + CO*"}, {"sort": "scission of one of its C–H bonds", "equation": "Ru(tmm)(CO)₃ → C₇H₅O₃Ru* + H*, by C–H scission"}, {"sort": "the whole precursor's entry between the inhibitors, to bind there", "equation": "Ru(tmm)(CO)₃ → Ru(tmm)(CO)₃*, between the inhibitors"}], "not_searched": ["No attack on the inhibitor was searched, since none of the usual sorts suits it and this precursor."], "rates": {"celsius": [150, 250, 350], "gas_pressure_Pa": 10, "log10_collisions_with_a_site_per_second": [4.2, 4.2, 4.1], "the_whole_molecule": {"vibrations": "estimated", "entropy_of_adsorption_J_per_mol_K_at_250_C_and_1_bar": -184, "desorption": {"log10_rate_constant_per_second": {"r²SCAN+rVV10": [12.9, "at once", "at once"], "rev-vdW-DF2": ["at once", "at once", "at once"], "optB88-vdW": [12.1, "at once", "at once"]}}, "log10_share_of_sites_taken_if_it_did_not_react": {"r²SCAN+rVV10": [-8.7, -9.6, -10.3], "rev-vdW-DF2": [-10.4, -11.1, -11.5], "optB88-vdW": [-7.8, -9.0, -9.7], "spread": [2.6, 2.1, 1.8]}}, "reactions": [{"equation": "Ru(tmm)(CO)₃ → Ru(tmm)(CO)₂* + CO*"}, {"equation": "Ru(tmm)(CO)₃ → C₇H₅O₃Ru* + H*, by C–H scission"}, {"equation": "Ru(tmm)(CO)₃ → Ru(tmm)(CO)₃*, between the inhibitors"}]}}, "notes_on_the_results": {"doubts": ["Of the full layer's 3 molecules, 1 broke further than its equation says, as it was packed."]}, "run_times": ["annealing of the layer with the learned potential PET-MAD and D3(BJ), 2 runs (184 to 226 atoms): 1,309 to 2,804 s each on 16 vCPUs (AMD EPYC, Intel Xeon).", "search for the precursor's poses on the layer with the learned potential PET-MAD and D3(BJ), 2 runs (201 to 243 atoms): 765 to 1,232 s each on 16 vCPUs (AMD EPYC).", "search for the precursor's reaction in the layer with the learned potential PET-MAD and D3(BJ), 4 runs (201 to 243 atoms): 3,714 to 6,480 s each on 16 vCPUs (AMD EPYC, Intel Xeon).", "r²SCAN+rVV10 relaxation of a molecule in the DFT code, with the learned potential PET-MAD choosing the steps (17 atoms): 42 s on 8 vCPUs (AMD EPYC).", "r²SCAN+rVV10 single point of a molecule in the DFT code, with a search for lower electronic states (17 atoms): 45 s on 8 vCPUs (AMD EPYC).", "r²SCAN+rVV10 relaxation, with the learned potential PET-MAD choosing the steps, 27 runs (184 to 243 atoms): 248 to 2,746 s each on 16 vCPUs (AMD EPYC, Intel Xeon).", "anneals by molecular dynamics, and relaxations with a learned potential, and not DFT, 10 runs (201 to 243 atoms): 61 to 143 s each on one shared H100.", "r²SCAN+rVV10 single point, with a search for lower electronic states, 13 runs (184 to 243 atoms): 2,007 to 7,847 s each on 16 vCPUs (AMD EPYC, Intel Xeon).", "a run of the DFT code that needed more memory, 5 runs (243 atoms): 797 to 1,223 s each on 16 vCPUs (AMD EPYC, Intel Xeon).", "r²SCAN+rVV10 single point, with a search for lower electronic states, 5 runs (243 atoms): 1,172 to 1,941 s each on 32 vCPUs (AMD EPYC, Intel Xeon).", "r²SCAN+rVV10 held relaxation, with the learned potential PET-MAD choosing the steps, 3 runs (201 to 243 atoms): 495 to 1,404 s each on 16 vCPUs (AMD EPYC, Intel Xeon).", "r²SCAN+rVV10 search for a saddle in the DFT code, with the learned potential PET-MAD choosing the steps, 8 runs (201 to 243 atoms): 606 to 1,631 s each on 16 vCPUs (AMD EPYC, Intel Xeon).", "rev-vdW-DF2 single point, with a search for lower electronic states, 17 runs (184 to 243 atoms): 964 to 4,594 s each on 16 vCPUs (AMD EPYC, Intel Xeon).", "optB88-vdW single point, with a search for lower electronic states, 17 runs (184 to 243 atoms): 921 to 4,308 s each on 16 vCPUs (AMD EPYC, Intel Xeon).", "rev-vdW-DF2 single point of a molecule in the DFT code, with a search for lower electronic states (17 atoms): 36 s on 8 vCPUs (AMD EPYC).", "optB88-vdW single point of a molecule in the DFT code, with a search for lower electronic states (17 atoms): 38 s on 8 vCPUs (AMD EPYC)."]}